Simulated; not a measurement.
{"formula": "Mg2TcN3", "space_group": "P-1", "property": "refractive index and optical absorption", "method": {"name": "r²SCAN by independent particles, moved to HSE06's gap, without excitons, local fields, phonons or spin–orbit coupling", "program": "dft", "known_error": "We have no test on magnets, and in our tests on 54 other crystals with direct gaps over 1.2 eV, it missed the refractive index measured below the gap by 3% on average."}, "notes": ["In a magnet one shift for all transitions is crude, and those within an ion's own shell, which colour many such crystals, are missing.", "The onsets share the error of HSE06's gap. In our one test on a magnet of a 4d or 5d metal HSE06's gap was about 2 eV wider than the measured one, and in 44 magnetic insulators of 3d metals it missed by 0.7 eV on average.", "The remaining notes are on the crystal's structure and ground state.", "r²SCAN can choose the wrong magnetic order, or give one to a crystal that really has none."], "caution": "The crystal's structure or ground state is in some doubt; see the notes after the results.", "structure": {"cell": {"a": 5.396, "b": 5.65, "c": 5.703, "alpha": 65.82, "beta": 65.41, "gamma": 67.57}, "sites": [["Mg", "2i", 0.0769, 0.4278, 0.2516], ["Mg", "2i", 0.4159, 0.7458, 0.587], ["Tc", "2i", 0.275, 0.9271, 0.0772], ["N", "2i", 0.0534, 0.7784, 0.9273], ["N", "2i", 0.258, 0.6163, 0.3807], ["N", "2i", 0.4206, 0.091, 0.2476]], "relaxed_in": "r²SCAN", "starting_structure": "a guess, made by putting other elements into another crystal's structure, and relaxing or resizing it with learned potentials"}, "values": {"refractive_index_at_long_wavelengths": 2.82, "electronic_permittivity": 7.95, "refractive_index_at_589_nm": 3.5, "refractive_index_at_589_nm_by_polarisation": {"at 39° from c": 2.98, "at 55° from c": 3.42, "at 17° from a": 4.03}, "birefringence_at_long_wavelengths": 0.521, "birefringence_at_589_nm": 1.046, "abbe_number": null, "onset_of_direct_absorption_at_1_per_μm_eV": 1.99, "onset_above_band_gap_eV": 0.1, "onset_of_direct_absorption_at_10_per_μm_eV": 2.04, "direct_absorption_at_589_nm_per_μm": 14, "efficiency_of_an_ideal_solar_cell_0.5_μm_thick_by_direct_absorption_percent": 21.6}, "ground_state": {"method": "r²SCAN", "program": "dft", "energy_above_hull_meV_per_atom": 0, "magnetic_order": "antiferromagnetic"}, "notes_on_the_results": {"notes": ["Every transition is moved up by 0.98 eV, which makes the least direct gap 1.99 eV, as in HSE06. The band gap in HSE06 is 1.89 eV, and without phonons nothing is absorbed between the two.", "The transition across r²SCAN's least direct gap is weak: its Kane energy 2|p|²/m is 0.11 eV, as a mean over polarisations. No transition at that point up to 3.0 eV higher has a mean Kane energy of 1 eV. But absorption is strong just above that gap, so the transition across the least direct gap doesn't describe the edge.", "The polarisations' onsets lie close together: their spread, from where one reaches 1 per μm to where all do, is 0.04 eV.", "Up to 9 eV, the mean ε₂, smoothed by 0.1 eV, has peaks of 6.4 at 2.4 eV, 9.1 at 6.2 eV and 6.9 at 7.7 eV.", "Light of 589 nm lies above the direct gap, so the index there is the real part of a complex one, which we haven't tested and which can change fast with the wavelength. The mean index doesn't rise from 656 nm to 486, where it is 3.36 and 2.79, so it has no Abbe number.", "Sunlight (AM1.5G) offers 17.1 mA/cm² above the band gap of 1.89 eV, of which a film 500 nm thick on a mirror, with no reflection at its front, absorbs 14.8 by direct transitions. With only the radiative loss of a perfect absorber with that gap, a film's efficiency would be 21.6%.", "The remaining notes are on the crystal's structure and ground state.", "Without a U, the gap in r²SCAN of a compound with moments on an open d shell can be several times too narrow."]}, "run_times": {"this_property": ["HSE06 single point with band energies (24 atoms, 32 k-points, bands at 4 k-points, spin-polarised): 45 s on 16 vCPUs (AMD EPYC).", "r²SCAN single point with independent-particle optics (24 atoms, 168 k-points, 184 bands, k·p interpolation between the k-points, spin-polarised): 83 s on 16 vCPUs (AMD EPYC).", "r²SCAN single point with independent-particle optics (24 atoms, 168 k-points, 1 k-point for the optics, 50 empty bands, spin-polarised): 67 s on 16 vCPUs (AMD EPYC).", "Together these used 52 vCPU-minutes."]}}